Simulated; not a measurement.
{"formula": "Na2Li(NH2)3", "space_group": "P4_2/m", "property": "point defect", "of": {"defect": "V on Li's site"}, "method": {"name": "HSE06 supercell at one k-point, with the atoms held where r²SCAN left them after a search in PBEsol, and corrected for its size", "program": "VASP 6.6.1, with our DFT code for the band gap and the permittivities, and pydefect 0.10.1 for the correction", "known_error": "Twelve levels of V to Ni in five semiconductors, none an oxide or halide, lay 0.2 eV too near the valence band on average and up to 0.75."}, "notes": ["Charges from +4 to 0 were calculated, in a supercell of 96 atoms whose images lie 8.8 Å apart. There, at one mean-value k-point, away from Γ, VASP relaxed 30 defect structures with PBEsol, and then, with r²SCAN, the best at each charge that the defect held. A relaxation stops, often at its first step in the second functional, once it is predicted to gain under 4 meV more in the first or 8 meV in the second, and that gain is counted. One that runs out of steps may have up to 50 meV left. The size correction (after Kumagai and Oba) uses a static permittivity of 14.7 to 16.1 by axis.", "VASP then ran HSE06 on five of the defect's structures and on the perfect cell, with the atoms held. Those are the states that were stable in r²SCAN or might become so, with any other spin that lay lowest in PBEsol but that neither of the two could hold, and the hybrid hasn't tested any other charge. The valence-band top is the perfect cell's highest level, moved by r²SCAN's step from its k-point to the true top, and the gap of 4.0 eV is HSE06's by our DFT code.", "Only the nearest neighbours are listed, so longer bonds may be left out.", "The remaining notes are on the crystal's structure and ground state.", "The gap in r²SCAN is typically 20 to 30% too narrow, by our tests."], "caution": "Some of these results are doubtful; see the notes after them.", "structure": {"cell": {"a": 6.2, "c": 10.866}, "sites": [["Na", "2a", 0, 0, 0], ["Na", "2f", 0.5, 0.5, 0.25], ["Na", "4i", 0, 0.5, 0.1425], ["Li", "4j", 0.3578, 0.3473, 0], ["N", "4j", 0.2742, 0.6607, 0], ["N", "8k", 0.2015, 0.7236, 0.3389], ["H", "8k", 0.0557, 0.6554, 0.3586], ["H", "8k", 0.1652, 0.1627, 0.2266], ["H", "8k", 0.2432, 0.3082, 0.4263]], "relaxed_in": "r²SCAN", "starting_structure": "a calculated one from the Materials Project"}, "values": {"host_band_gap_eV": 3.99, "stable_charges": [3, 2, 1, 0], "further_charges_may_be_stable": true, "transition_levels": [{"charges": "+3/+2", "above_valence_band_eV": 0.48, "below_conduction_band_eV": 3.51}, {"charges": "+2/+1", "above_valence_band_eV": 2.61, "below_conduction_band_eV": 1.37}, {"charges": "+1/0", "above_valence_band_eV": 3.96, "below_conduction_band_eV": 0.03}]}, "ground_state": {"method": "r²SCAN", "program": "our DFT code", "energy_above_hull_meV_per_atom": 0, "magnetic_order": "none"}, "notes_on_the_results": {"notes": ["As the Fermi level rises through the gap, the defect's charge goes from +3 to +2, then +1, then 0. (+3/+2) lies 0.48 eV above the valence-band top and 3.51 eV below the conduction-band bottom. (+2/+1) lies 2.61 eV above the valence-band top and 1.37 eV below the conduction-band bottom. (+1/0) lies 3.96 eV above the valence-band top and 0.03 eV below the conduction-band bottom. No negative state was found to be stable in the gap.", "Counting from the valence-band top, the study from r²SCAN's energies, in the same gap, has (+3/+2) at 0.76 eV; (+2/+1) at 2.65 eV; (+1/0) at 3.79 eV.", "At a charge of +3, with one unpaired electron and 85% of the atoms' spin on one V, it has 4 N at 1.87 to 1.91 Å and 2 H at 2.48 Å, where Li had 4 N at 2.01 to 2.28 Å and 4 H at 2.31 to 2.37 Å (of which 2 H are now 2.56 Å away). At a charge of +2, with two unpaired electrons and 94% of the atoms' spin on one V, it has 4 N at 1.95 to 2.03 Å and 2 H at 2.48 Å, where Li had 4 N at 2.01 to 2.28 Å and 4 H at 2.31 to 2.37 Å (of which 2 H are now 2.56 Å away). At a charge of +1, with three unpaired electrons and 95% of the atoms' spin on one V, it has 4 N at 2.03 to 2.14 Å and 2 H at 2.51 to 2.54 Å, where Li had 4 N at 2.01 to 2.28 Å and 4 H at 2.31 to 2.37 Å (of which 2 H are now 2.63 to 2.68 Å away), and lies 0.3 Å off the site, and 2 H atoms have moved 0.8 Å off their sites. At a charge of 0, with four unpaired electrons and 91% of the atoms' spin on one V, it has 4 N at 2.01 to 2.27 Å and 3 H at 2.34 to 2.49 Å, where Li had 4 N at 2.01 to 2.28 Å and 4 H at 2.31 to 2.37 Å (of which 1 H is now 2.65 Å away), and lies 0.4 Å off the site, and 2 H atoms have moved 0.7 Å off their sites.", "At a charge of +4 the run of a structure that isn't among the stable ones in r²SCAN didn't finish soundly, and is left out.", "Where V has a partly filled d or f shell, its levels are less sure, since its structures and spins come from semilocal functionals, and a hybrid too can misplace such a shell. At a charge of +4 a state with two unpaired electrons lay lowest in PBEsol, but had some of its charge in a band. So the one that was kept, with no unpaired electrons, may be an excited state, and that charge more stable than it seems. No run was made at a negative charge, since the search stops where PBEsol shows no level of the defect's own for more electrons, so such a state isn't ruled out.", "In the study in r²SCAN, the last hole at a charge of +3 is bound hardly more deeply, if at all, than one that traps itself in the perfect crystal, which gains 0.92 eV with its self-interaction avoided. So it may belong or pass to the host, and that charge may not be stable. HSE06 often makes so wide a gap too narrow, by a few tenths of an eV or, in the widest, by over 2 eV, so levels may lie further from one edge or both than is given, and one just inside the true gap may be missed."]}, "run_times": {"this_property": ["Our DFT code, r²SCAN single point (48 atoms, 36 k-points): 14 s on 4 vCPUs (Intel Xeon).", "Our DFT code, HSE06 single point with band energies (48 atoms, 18 k-points, bands at 1 k-point): 89 s on 16 vCPUs (Intel Xeon).", "Our DFT code, r²SCAN single point with band energies (48 atoms, 75 k-points, bands at 4 k-points): 7 s on 16 vCPUs (Intel Xeon).", "Our DFT code, r²SCAN DFPT Γ-point phonons, permittivity and Born charges with their ground state (48 atoms, 36 k-points, further k-points of its own for the field's response): 76 s on 16 vCPUs (AMD EPYC).", "pydefect, finite-size charge corrections, 30 runs: 2 to 4 s each on 4 vCPUs, summing to 78 s.", "Its runs, timed or not, include those on the perfect crystal, and the semilocal search for the defect's structures."]}}